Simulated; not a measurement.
{"formula": "Lu2CoGa3", "space_group": "P-3m1", "property": "altermagnetism and spin splitting", "method": {"name": "r²SCAN", "program": "dft", "known_error": "Its classing of a given order agreed with a second analysis for all 137 antiferromagnets in our tests, so it is as sure as the calculated order and structure."}, "notes": ["These values belong to the calculated collinear order, which may well not be the real one, and another order would have others.", "The remaining notes are on the crystal's structure and ground state.", "A real form can lie above another if it is made at high pressure or temperature. DFT can also misrank two forms, as r²SCAN puts rutile above anatase, and hcp Co above bcc.", "r²SCAN puts the magnetic metals Cr, Fe and Co too low in energy beside many of their compounds, so one that has been made can seem unstable, most of all where that element is among its competing phases.", "r²SCAN can give a metal moments that are too large, or that the real one lacks, and can choose the wrong order."], "caution": "The crystal's structure or ground state is in some doubt; see the notes after the results.", "structure": {"cell": {"a": 8.627, "c": 6.695}, "sites": [["Lu", "2c", 0, 0, 0.248], ["Lu", "6i", 0.4715, 0.5285, 0.2483], ["Co", "2d", "1/3", "2/3", 0.6006], ["Co", "2d", "1/3", "2/3", 0.9591], ["Ga", "6i", 0.1703, 0.8297, 0.5464], ["Ga", "6i", 0.1719, 0.8281, 0.9505]], "relaxed_in": "r²SCAN", "starting_structure": "a measured one from the Crystallography Open Database"}, "values": {"is_altermagnet": false, "largest_spin_moment_within_a_sphere_μB": 1.63, "best_other_order_less_best_altermagnet_meV_per_magnetic_atom": -171}, "ground_state": {"method": "r²SCAN", "program": "dft", "energy_above_hull_meV_per_atom": 15, "magnetic_order": "antiferromagnetic"}, "notes_on_the_results": {"notes": ["In the calculated order, spins are parallel out to 2.40 Å, and opposed in all of the Co1–Co2 pairs at 4.29 Å and in 1/3 of the Co2–Co2 pairs at 5.01 Å. An element's sites are numbered as they come in the structure. The real crystal's pattern can be another.", "It isn't an altermagnet, since a translation takes one spin's atoms to the other's, which makes the two spins' bands the same at every k-point. Of the orders that were searched, the best altermagnet lies 171 meV per Co higher. That compares the best order of each sort on the structure and k-points of the search's rougher runs, and so leaves out what each gains by relaxing.", "The remaining notes are on the crystal's structure and ground state.", "The crystal's relaxation began in space group P6_3/mmc with 24 atoms in the primitive cell, and didn't keep that symmetry.", "Started from a learned potential's guess instead, DFT relaxes the crystal into another form, with space group P6_3/mmc and 18.15 Å³ per atom, which is 15 meV per atom lower.", "Another structure of this formula, a measured one (COD 1527419) in space group P6_3/mmc, lies 15 meV per atom below the crystal."]}}